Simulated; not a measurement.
{"formula": "SrCa2Te3", "space_group": "Immm", "property": "self-trapping of a carrier as a small polaron", "of": {"carrier": "electron"}, "method": {"name": "r²SCAN+rVV10 supercell at one k-point, searched from several distortions in PBEsol, with the carrier's self-interaction avoided by taking its energy from an orbital of the distorted, neutral cell and its forces from a run with a twentieth of it", "program": "VASP 6.6.1, with our DFT code for the permittivities", "known_error": "In 34 cases in oxides and halides, of which only three were free holes, it agreed with measurement on whether a carrier traps itself."}, "notes": ["A starting distortion around a single atom was calculated for Ca and Sr, and for no other element.", "The values leave out spin–orbit coupling.", "The remaining notes are on the crystal's structure and ground state.", "The gap in r²SCAN+rVV10 is typically 20 to 30% too narrow, by our tests.", "With spin–orbit coupling a gap in r²SCAN+rVV10 is usually too narrow, so it needn't be nearer the real one than the gap without."], "structure": {"cell": {"a": 4.561, "b": 6.472, "c": 13.688}, "sites": [["Sr", "2a", 0, 0, 0], ["Ca", "4i", 0, 0, 0.3345], ["Te", "2d", 0.5, 0, 0.5], ["Te", "4j", 0.5, 0, 0.1738]], "relaxed_in": "r²SCAN+rVV10", "starting_structure": "a calculated one from the Alexandria database"}, "values": {"trapping_energy_eV": 0.0}, "ground_state": {"method": "r²SCAN+rVV10", "program": "our DFT code", "energy_above_hull_meV_per_atom": 11, "magnetic_order": "none"}, "notes_on_the_results": {"notes": ["The supercell has 48 atoms, and its images lie 11.2 Å apart. In that cell, at one mean-value k-point, away from Γ, VASP relaxed two starting distortions with PBEsol, in which none bound the electron, and then the likeliest of them with r²SCAN+rVV10. In r²SCAN+rVV10, at that k-point, the undistorted cell's lowest empty orbital is 60% on Ca, 25% on Sr and 15% on Te, counting only what lies within spheres about the atoms, which would miss much of it if it is s-like.", "No self-trapped electron was found. From the likeliest starting structure it spread too far to count as localised in both functionals, even when the forces that it exerts on the atoms were artificially increased. So the trapping energy is given as 0. A large polaron, wider than the cell, isn't ruled out."]}, "run_times": {"this_property": ["Our DFT code, r²SCAN single point, 2 runs (6 atoms): 6 s (48 k-points) and 11 s (192 k-points) on 4 vCPUs (AMD EPYC).", "Our DFT code, r²SCAN single point with band energies, 3 runs (6 atoms, 48 k-points): from 11 s (bands at 18 k-points) to 15 s (bands at 38 k-points) on 4 vCPUs (AMD EPYC), summing to 39 s.", "Our DFT code, r²SCAN DFPT Γ-point phonons, permittivity and Born charges with their ground state (6 atoms, 72 k-points, further k-points of its own for the field's response): 32 s on 16 vCPUs (Intel Xeon)."]}}